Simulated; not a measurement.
{"material": "LaRu₂ on InAlAs₂(110)", "family": "metallic compounds on III–V and II–VI semiconductors", "design": {"semiconductor": "InAlAs2", "face": "(110)", "contact": "LaRu2"}, "name": "LaRu₂ on InAlAs₂(110)", "semiconductor": "InAlAs2", "semiconductor_face": "(110)", "contact": "LaRu2", "contact_structure": "relaxed from COD 1523459", "contact_space_group": "Fd-3m", "spin": "none, so any magnetic order is left out", "terminating_element": null, "segregated_element": null, "method": "Periodic cells of alternating semiconductor and contact, each with two interfaces and its own orientation of the contact, which takes the strain. The learned potential PET-MAD chose each cell's endings and arrangement. Our DFT code then relaxed all but the semiconductor's middle in r²SCAN (PAW, 480 eV). A barrier joins r²SCAN's Fermi level to the bulk's HSE06 band edges through the electrostatic potential in that middle, with spin–orbit coupling in the valence edge. It and the interface energy are means of the cell's two interfaces. The interface energy is against the bulk semiconductor and the strained contact, whose strain energy is the learned potential's, at the chemical potentials given, which are in the middle of any range that is left free, and against the pure element for any added atoms. That with no reservoir has each cell at the potentials that favour it least, of those that the two crystals allow with the difference between the two mixed elements held as given. A relaxation has settled once its forces are under 0.12 eV/Å and the next step promises under 0.03 eV, or once they are under 0.35 eV/Å and two steps have gained under 0.03 eV.", "check_against_measurements": {"summary": "This method failed its comparison with measurements on such contacts. Against 47 published barriers of cleanly laid contacts on III–V crystals, nearly all pure metals and two on an antimony-covered face, it was 0.30 eV off (root mean square), and 0.19 eV too low on average. The difference between two contacts on one crystal was 0.22 eV off, which is worse than the 0.17 eV of predicting none, though the difference between two semiconductors under one metal did beat that. These compounds, the ordered alloys and interface energies are unchecked. So these values are this method's, and aren't known to be a real contact's.", "properties": {}}, "notes": ["arsenic's chemical potential is against its layers as r²SCAN relaxed them, which lie much further apart than in grey arsenic", "every interface is clean and at 0 K; the search lets the outer 3 to 4 Å of each crystal mix, which for a reactive metal can take up most or all of the contact, as that may be only 11 Å thick", "the search is short and can miss the lowest arrangement, and the barriers have no image lowering or band bending", "the k-mesh is shifted to leave out the zone's centre, so states at a band's very edge aren't sampled; a negative barrier means that the Fermi level lies in the band, and its size is rough", "VASP supplied the band edges' small steps from the k-mesh to the true extrema, and the spin–orbit shift", "the two mixed elements' chemical potentials differ as the energies of formation of InAs and AlAs do, or as nearly as the contact allows", "InAlAs₂ is an ordered crystal, which stands for the alloy with equal parts"], "caution": "Some of these results are doubtful; see the notes after them.", "electron_barrier_eV": 0.24, "hole_barrier_eV": 1.12, "hse06_band_gap_eV": 1.36, "interface_energy_J_per_m2": -1.02, "interface_energy_with_no_reservoir_J_per_m2": -0.85, "values_are": "means over the cells", "cells_without_a_result": 0, "barrier_standard_error_eV": 0.27, "barrier_standard_error_is": "from the difference between a cell's two interfaces", "chemical_potentials_against_the_elements_eV": {"In": -0.37, "Al": -0.85, "As": -0.37, "La": -0.15, "Ru": -0.08}, "cells": [{"contact_face": "(110)", "contact_strains_percent": [-5.8, -6.2], "area_angstrom2": 73.6, "formula": "Al16As35In18La24Ru33", "electron_barrier_eV": 0.24, "hole_barrier_eV": 1.12, "interface_energy_J_per_m2": -1.02, "rough_electron_barriers_at_the_semiconductors_upper_and_lower_faces_from_the_field_in_its_middle_eV": [-0.03, 0.52], "depth_of_the_deepest_atom_whose_bonding_differs_from_the_bulks_angstrom": 4.2, "k_mesh": [4, 4, 1], "largest_force_eV_per_angstrom": 0.138, "relaxation_settled": false, "thickest_mixed_layer_angstrom": 5.2, "contact_atoms": 57, "contact_atoms_over_3.6_angstrom_from_the_semiconductors": 29, "structure_from_the_learned_potential": {"lattice_angstrom": [[4.156, 5.901, 0.0], [-8.311, 5.901, 0.0], [1.079, 0.924, 39.923]], "species": ["La", "La", "La", "Ru", "Ru", "La", "Ru", "Ru", "Ru", "Ru", "Ru", "Ru", "As", "Ru", "Ru", "La", "La", "La", "In", "Al", "Ru", "Ru", "As", "As", "As", "La", "In", "In", "As", "La", "La", "As", "As", "Al", "Al", "Al", "As", "As", "As", "As", "In", "In", "In", "Al", "As", "Al", "As", "Al", "As", "As", "As", "As", "In", "In", "In", "Al", "As", "Al", "As", "Al", "As", "As", "As", "As", "In", "In", "In", "Al", "As", "Al", "As", "Al", "As", "As", "In", "As", "In", "In", "As", "Al", "Al", "As", "As", "As", "La", "La", "Al", "As", "As", "In", "La", "As", "La", "In", "In", "La", "La", "Ru", "Ru", "Ru", "Ru", "Ru", "Ru", "Ru", "Ru", "La", "La", "La", "La", "Ru", "Ru", "Ru", "Ru", "Ru", "Ru", "Ru", "La", "La", "La", "La", "Ru", "Ru", "Ru", "Ru", "Ru", "Ru"], "cartesian_positions_angstrom": [[2.202, 4.168, -16.747], [-1.907, 7.18, -16.556], [-4.97, 7.079, -16.522], [2.787, 7.019, -16.721], [0.651, 8.558, -16.77], [-0.976, 3.917, -16.33], [-5.486, 4.167, -16.493], [-7.646, 5.632, -16.443], [0.646, 6.368, -15.285], [0.687, 1.995, -15.121], [-3.535, 4.876, -14.921], [-3.382, 9.557, -14.937], [-1.345, 5.735, -13.936], [-5.544, 8.844, -13.958], [-3.154, 7.382, -13.443], [-6.103, 6.101, -13.419], [-0.44, 8.52, -13.473], [2.652, 5.911, -13.505], [0.048, 3.359, -12.786], [-3.209, 5.059, -12.371], [-3.452, 9.717, -12.213], [-1.011, 5.683, -11.496], [-5.599, 8.793, -11.575], [1.021, 7.136, -11.168], [-5.383, 4.463, -10.99], [-3.504, 7.14, -10.157], [-3.538, 11.136, -9.886], [-0.732, 2.026, -10.148], [-1.341, 4.632, -9.273], [1.611, 4.66, -9.505], [0.238, 8.9, -8.884], [-6.228, 7.563, -7.525], [-2.153, 7.516, -7.403], [-4.007, 11.868, -7.228], [-0.336, 5.862, -7.201], [-4.243, 6.039, -7.216], [2.033, 7.068, -7.351], [-4.156, 4.554, -5.194], [-4.156, 10.455, -5.194], [0.0, 4.554, -5.194], [-2.078, 8.852, -5.194], [2.078, 2.951, -5.194], [-2.078, 2.951, -5.194], [-4.156, 5.901, -3.117], [-2.078, 7.249, -3.117], [4.156, 5.901, -3.117], [-6.233, 7.249, -3.117], [0.0, 5.901, -3.117], [2.078, 7.249, -3.117], [-4.156, 4.554, -1.039], [-4.156, 10.455, -1.039], [0.0, 4.554, -1.039], [-2.078, 8.852, -1.039], [2.078, 2.951, -1.039], [-2.078, 2.951, -1.039], [-4.156, 5.901, 1.039], [-2.078, 7.249, 1.039], [4.156, 5.901, 1.039], [-6.233, 7.249, 1.039], [0.0, 5.901, 1.039], [2.078, 7.249, 1.039], [-4.156, 4.554, 3.117], [-4.156, 10.455, 3.117], [0.0, 4.554, 3.117], [-2.078, 8.852, 3.117], [-6.233, 8.852, 3.117], [-2.078, 2.951, 3.117], [-4.156, 5.901, 5.194], [-2.078, 7.249, 5.194], [4.156, 5.901, 5.194], [-6.233, 7.249, 5.194], [0.0, 5.901, 5.194], [2.078, 7.249, 5.194], [0.068, 4.523, 7.231], [-2.176, 8.981, 7.092], [-4.178, 4.614, 7.301], [-6.115, 8.807, 7.233], [-2.08, 3.003, 7.254], [-4.199, 10.616, 7.469], [-0.189, 6.091, 9.103], [-4.029, 6.136, 9.262], [-2.078, 7.542, 9.35], [1.827, 7.558, 9.51], [-6.11, 7.476, 9.606], [2.036, 4.564, 10.24], [-2.515, 10.314, 10.295], [-0.123, 1.208, 10.729], [-4.125, 5.131, 11.489], [-0.13, 3.344, 11.971], [-3.097, 2.609, 11.948], [-1.412, 6.089, 12.078], [-4.194, 11.02, 12.614], [-5.773, 7.678, 12.943], [-2.627, 8.418, 14.159], [0.85, 4.808, 14.21], [-4.116, 4.64, 14.471], [-1.002, 1.636, 14.406], [0.605, 7.514, 14.538], [-5.127, 9.582, 14.704], [-6.884, 5.252, 14.962], [-1.558, 6.126, 15.174], [-6.632, 7.722, 16.009], [-3.092, 5.047, 17.116], [-2.511, 2.663, 16.885], [-5.66, 5.408, 17.136], [-4.728, 11.095, 17.201], [-4.191, 7.914, 17.22], [-1.048, 8.2, 17.28], [0.116, 5.026, 17.328], [-0.2, 2.148, 17.542], [1.781, 2.817, 18.864], [-2.241, 5.968, 19.115], [-2.43, 10.174, 19.006], [1.772, 7.187, 18.908], [1.787, 5.0, 20.187], [-2.354, 8.078, 20.477], [-3.885, 3.554, 20.185], [0.235, 0.55, 20.359], [-4.934, 6.513, 20.44], [-0.732, 3.583, 20.374], [-4.482, 9.395, 20.368], [-0.23, 6.524, 20.537], [1.751, 7.27, 21.836], [-2.347, 10.265, 21.92], [1.84, 2.79, 21.846], [-2.344, 5.782, 21.902]]}, "structure_relaxed_in_r2scan": {"lattice_angstrom": [[4.156, 5.901, 0.0], [-8.311, 5.901, 0.0], [1.083, 0.598, 39.948]], "species": ["La", "La", "La", "Ru", "Ru", "La", "Ru", "Ru", "Ru", "Ru", "Ru", "Ru", "As", "Ru", "Ru", "La", "La", "La", "In", "Al", "Ru", "Ru", "As", "As", "As", "La", "In", "In", "As", "La", "La", "As", "As", "Al", "Al", "Al", "As", "As", "As", "As", "In", "In", "In", "Al", "As", "Al", "As", "Al", "As", "As", "As", "As", "In", "In", "In", "Al", "As", "Al", "As", "Al", "As", "As", "As", "As", "In", "In", "In", "Al", "As", "Al", "As", "Al", "As", "As", "In", "As", "In", "In", "As", "Al", "Al", "As", "As", "As", "La", "La", "Al", "As", "As", "In", "La", "As", "La", "In", "In", "La", "La", "Ru", "Ru", "Ru", "Ru", "Ru", "Ru", "Ru", "Ru", "La", "La", "La", "La", "Ru", "Ru", "Ru", "Ru", "Ru", "Ru", "Ru", "La", "La", "La", "La", "Ru", "Ru", "Ru", "Ru", "Ru", "Ru"], "cartesian_positions_angstrom": [[2.065, 3.73, -16.662], [-1.996, 6.778, -16.546], [-5.09, 6.63, -16.425], [2.601, 6.582, -16.765], [0.508, 8.151, -16.679], [-1.138, 3.495, -16.425], [-5.591, 3.724, -16.378], [-7.834, 5.219, -16.383], [0.524, 5.882, -15.23], [0.544, 1.525, -15.084], [-3.688, 4.448, -14.818], [-3.546, 9.206, -14.901], [-1.513, 5.301, -13.954], [-5.682, 8.477, -13.852], [-3.294, 6.996, -13.462], [-6.237, 5.726, -13.355], [-0.648, 8.146, -13.451], [2.506, 5.586, -13.387], [-0.09, 3.039, -12.863], [-3.365, 4.746, -12.27], [-3.725, 9.416, -12.16], [-1.057, 5.352, -11.557], [-5.898, 8.532, -11.463], [0.808, 6.943, -11.012], [-5.58, 3.975, -10.968], [-3.345, 7.204, -10.288], [-3.557, 11.038, -9.923], [-0.87, 1.903, -10.156], [-1.284, 4.516, -9.209], [1.667, 4.426, -9.334], [0.257, 9.008, -8.772], [-6.237, 7.553, -7.488], [-2.13, 7.505, -7.394], [-4.007, 11.864, -7.26], [-0.325, 5.871, -7.193], [-4.216, 6.028, -7.276], [2.014, 7.051, -7.308], [-4.156, 4.554, -5.194], [-4.156, 10.455, -5.194], [0.0, 4.554, -5.194], [-2.078, 8.852, -5.194], [2.078, 2.951, -5.194], [-2.078, 2.951, -5.194], [-4.156, 5.901, -3.117], [-2.078, 7.249, -3.117], [4.156, 5.901, -3.117], [-6.233, 7.249, -3.117], [0.0, 5.901, -3.117], [2.078, 7.249, -3.117], [-4.156, 4.554, -1.039], [-4.156, 10.455, -1.039], [0.0, 4.554, -1.039], [-2.078, 8.852, -1.039], [2.078, 2.951, -1.039], [-2.078, 2.951, -1.039], [-4.156, 5.901, 1.039], [-2.078, 7.249, 1.039], [4.156, 5.901, 1.039], [-6.233, 7.249, 1.039], [0.0, 5.901, 1.039], [2.078, 7.249, 1.039], [-4.156, 4.554, 3.117], [-4.156, 10.455, 3.117], [0.0, 4.554, 3.117], [-2.078, 8.852, 3.117], [-6.233, 8.852, 3.117], [-2.078, 2.951, 3.117], [-4.156, 5.901, 5.194], [-2.078, 7.249, 5.194], [4.156, 5.901, 5.194], [-6.233, 7.249, 5.194], [0.0, 5.901, 5.194], [2.078, 7.249, 5.194], [0.045, 4.535, 7.215], [-2.198, 8.921, 7.174], [-4.209, 4.571, 7.244], [-6.104, 8.875, 7.21], [-2.092, 3.027, 7.218], [-4.17, 10.648, 7.466], [-0.156, 6.05, 9.147], [-4.077, 5.988, 9.255], [-2.118, 7.416, 9.407], [1.843, 7.51, 9.393], [-5.968, 7.545, 9.549], [2.073, 4.59, 10.463], [-2.769, 10.11, 10.525], [-0.028, 1.171, 10.318], [-4.19, 4.794, 11.416], [-0.148, 3.037, 11.991], [-3.053, 2.247, 11.939], [-1.451, 5.732, 12.108], [-4.505, 10.102, 13.01], [-5.877, 7.216, 12.844], [-2.756, 7.808, 14.562], [0.999, 4.437, 14.18], [-4.462, 4.134, 14.4], [-0.803, 1.133, 14.323], [0.29, 7.038, 14.387], [-5.405, 8.556, 14.982], [-7.051, 4.678, 14.873], [-1.568, 5.509, 15.317], [-6.618, 6.786, 16.204], [-3.027, 4.236, 16.903], [-2.615, 1.884, 16.44], [-5.527, 4.627, 17.245], [-4.775, 10.32, 17.238], [-4.132, 7.191, 17.65], [-0.945, 7.37, 17.517], [0.064, 4.118, 17.274], [-0.367, 1.322, 17.483], [1.646, 2.064, 18.882], [-2.394, 5.113, 19.056], [-2.467, 9.47, 19.069], [1.701, 6.422, 18.82], [1.693, 4.259, 20.152], [-2.404, 7.317, 20.609], [-3.955, 2.852, 20.332], [0.085, -0.185, 20.371], [-5.063, 5.785, 20.567], [-0.844, 2.868, 20.361], [-4.566, 8.687, 20.487], [-0.366, 5.879, 20.435], [1.619, 6.482, 21.827], [-2.471, 9.517, 22.0], [1.74, 2.024, 21.889], [-2.503, 5.077, 21.931]]}}], "notes_on_the_results": {"notes": ["the relaxation of cell 1 stopped before it had settled, so those values aren't a fully relaxed interface's", "at electron barriers under 0.08 eV the Fermi level is inside r²SCAN's own conduction band, whose electrons may hold the barrier up", "in its cell the two crystals have mixed, so the interface isn't abrupt: the barrier there is that of the mixed layer found, and not of the contact's own crystal and face, and the interface energy includes the heat of that reaction, as far as this thin cell and short search let it go", "the search could add or remove atoms at the chemical potentials given, as if from a reservoir, and the interface energy includes what that gained; had the two crystals been their only source, with pure elements left over or the alloy's proportions shifted, the same cells would give −0.85 J/m², or less if those elements reacted in turn", "the learned potential has this contact's own cell up to 5% from r²SCAN's, so its choice of cells, and the strain energy that the interface energy rests on, are less sure"]}, "run_times": ["structure search with the learned potential PET-MAD (126 atoms): 724 s on 16 vCPUs (AMD EPYC).", "r²SCAN relaxation in our DFT code (126 atoms): 877 s on 16 vCPUs (AMD EPYC).", "r²SCAN single point in our DFT code (126 atoms): 1,605 s on 16 vCPUs (Intel Xeon)."]}